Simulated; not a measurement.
{"formula": "K3YSc2S6", "space_group": "C2/m", "property": "orbital make-up of the electronic states", "method": {"name": "r²SCAN, with Löwdin's projections of the states", "program": "our DFT code", "known_error": "In our tests on 61 crystals, our DFT code and VASP agreed within 0.05 eV on a centre and 1 point on a share nine times in ten, but another choice of orbitals often changes a share by 10 to 60% of itself, and typically moves a centre by 0.1 eV, or by 0.3 for an early metal's d and 0.7 for a metal's p."}, "notes": ["Our DFT code projects the states on free atoms' orbitals, made orthogonal by Löwdin's method, and our own script averages over energy, so counts and shares are approximate.", "A shell's centre is the mean energy of the middle 80% of its filled states, over all its element's atoms, and its marks are the means around their 10% and 90% points. Its count includes its share of the bonds, so a formally empty shell has one too.", "Energies are from the valence-band top, and states are counted down to −17 eV. A shell may have gaps between its marks, so its centre is a mean and needn't be a level. Weight in a distant band can pull a mark far out, and the centre too.", "The shares of the highest filled and the lowest empty state are means over any states that are degenerate with them. Those within 0.3 eV can differ, since a flatter band nearby can outweigh that state.", "The rest of the states lies in shells that aren't named, such as most elements' outer s, or in no orbital, as between the atoms. Most metals' empty p shells aren't projected on, so their neighbours' counts and shares take in part of that weight.", "The d shells of Y and Sc are wide enough to take in part of the neighbours' states, so their weight in the filled states can be too high.", "The remaining notes are on the crystal's structure and ground state.", "The gap in r²SCAN is typically 20 to 30% too narrow, by our tests."], "structure": {"cell": {"a": 6.754, "b": 11.7, "c": 7.62, "beta": 107.21}, "sites": [["K", "2a", 0, 0, 0], ["K", "4g", 0, 0.3355, 0], ["Y", "2d", 0, 0.5, 0.5], ["Sc", "4h", 0, 0.1669, 0.5], ["S", "4i", 0.2195, 0, 0.6958], ["S", "8j", 0.2384, 0.3271, 0.6963]], "relaxed_in": "r²SCAN", "starting_structure": "a calculated one from the Alexandria database"}, "values": {"filled_shells": {"K 3p": {"electrons_per_atom": 6.0, "centre_eV": -13.08, "lower_mark_eV": -13.3, "upper_mark_eV": -12.7}, "Y 4d": {"electrons_per_atom": 1.8, "centre_eV": null, "lower_mark_eV": null, "upper_mark_eV": -1.2}, "Sc 3d": {"electrons_per_atom": 1.5, "centre_eV": null, "lower_mark_eV": null, "upper_mark_eV": -1.2}, "S 3p": {"electrons_per_atom": 5.0, "centre_eV": -1.67, "lower_mark_eV": -2.8, "upper_mark_eV": -0.6}}, "shares_within_0.3_eV_of_the_valence_band_top_percent": {"S 3p": 96, "Sc 3d": 2, "Y 4d": 1, "the rest": 2}, "shares_within_0.3_eV_of_the_conduction_band_bottom_percent": {"Sc 3d": 62, "Y 4d": 18, "S 3p": 7, "the rest": 13}, "shares_of_the_highest_filled_state_percent": {"S 3p": 99, "the rest": 1}, "shares_of_the_lowest_empty_state_percent": {"Sc 3d": 59, "Y 4d": 19, "S 3p": 6, "the rest": 16}}, "ground_state": {"method": "r²SCAN", "program": "our DFT code", "energy_above_hull_meV_per_atom": 8, "magnetic_order": "none"}, "notes_on_the_results": {"notes": ["Part of Y 4d lies far down, among the s bands, which pull its lower mark down to −11.3 eV, and can pull its centre too, which comes out at −3.15 eV, so neither is given as a value.", "Part of Sc 3d lies far down, among the s bands, which pull its lower mark down to −8.2 eV, and can pull its centre too, which comes out at −2.20 eV, so neither is given as a value.", "The highest energy at which K 3p holds most of the states is −12.92 eV, and the next band begins 0.70 eV above that."]}, "run_times": {"this_property": ["Our DFT code, r²SCAN single point with density of states (12 atoms, 100 k-points, 800-point k-mesh for the density of states): 41 s on 16 vCPUs (Intel Xeon)."]}}